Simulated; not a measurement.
{"formula": "TaNi6Ga", "space_group": "P-6m2", "property": "relaxed structure and formation energy", "method": {"name": "r²SCAN", "program": "dft", "known_error": "On alloys and other crystals with few anions or none in our tests, it missed measured formation enthalpies by 0.05 eV per atom and volumes by 1.5% on average. Its competing phases and elements may have used any of our builds. Put on one zero, their energies agreed within 0.13 meV per atom in nine of ten, but about one magnetic run in fifty ended in another state."}, "notes": ["A learned potential took the relaxation's first steps, and DFT finished it. No distortion of lower symmetry was looked for, except any that an order of spins or orbitals brings, so the crystal may be unstable against one.", "The values with spin–orbit coupling rest on a further run, with no atom moved. All the others leave it out.", "The hull is built from a list of measured and predicted phases of these elements, in the same method. Most of those were relaxed by a learned potential and then loosely by DFT, which in a few left the potential's cell as it was.", "In our tests the cohesive energies of 22 transition metals missed by 0.4 eV per atom on average, and a compound carries its elements' errors in proportion.", "The states at the Fermi level are averaged over about 0.1 eV.", "A label such as Ni1 counts that element's sites, in the structure's order.", "The formation energy is relative to bcc Ta, ferromagnetic fcc Ni and α-Ga."], "structure": {"cell": {"a": 5.08, "c": 4.128}, "sites": [["Ta", "1a", 0, 0, 0], ["Ni", "3j", 0.5023, 0.4977, 0], ["Ni", "3k", 0.8279, 0.1721, 0.5], ["Ga", "1d", "1/3", "2/3", 0.5]], "relaxed_in": "r²SCAN", "before_relaxation": {"source": "a calculated one from the Alexandria database", "space_group": "P-6m2", "cell": {"a": 5.143, "c": 4.174}, "sites": [["Ta", "1a", 0, 0, 0], ["Ni", "3j", 0.5021, 0.4979, 0], ["Ni", "3k", 0.8285, 0.1715, 0.5], ["Ga", "1d", "1/3", "2/3", 0.5]]}}, "values": {"formation_energy_eV_per_atom": -0.263, "energy_above_hull_meV_per_atom": 79, "cohesive_energy_eV_per_atom": 5.1, "band_gap_eV": 0.0, "states_at_fermi_level_per_eV_per_atom": 0.42, "unenhanced_sommerfeld_coefficient_mJ_per_K2_per_mol_of_atoms": 1.0, "density_g_per_cm3": 10.85, "volume_Å3_per_atom": 11.53, "magnetic_order": "none", "formation_energy_with_spin_orbit_eV_per_atom": -0.266, "band_gap_with_spin_orbit_eV": 0.0, "states_at_fermi_level_with_spin_orbit_per_eV_per_atom": 0.42, "dimensions_of_bonding": 3, "is_polar": false, "nearest_neighbours_Å": {"Ni–Ni": 2.46, "Ni–Ga": 2.54, "Ta–Ni": 2.54}, "neighbours": {"Ta": "12 Ni (6 at 2.54 and 6 at 2.56 Å) [anticuboctahedron]", "Ni1": "8 Ni (6 at 2.51 and 2 at 2.58 Å), 2 Ta at 2.54 Å and 2 Ga at 2.54 Å [anticuboctahedron]", "Ni2": "8 Ni (2 at 2.46, 4 at 2.51 and 2 at 2.62 Å), 2 Ga at 2.54 Å and 2 Ta at 2.56 Å [anticuboctahedron]", "Ga": "12 Ni at 2.54 Å [anticuboctahedron]"}, "shortest_distances_of_other_pairs_Å": {"Ta–Ga": 3.59}, "lowest_mixture_of_other_formulas": [{"formula": "TaNi9Ga2", "space_group": "P4/mmm", "share_of_atoms": 0.75, "formation_energy_eV_per_atom": -0.324, "structure_is_by_analogy": true}, {"formula": "TaNi3", "space_group": "I4/mmm", "share_of_atoms": 0.25, "formation_energy_eV_per_atom": -0.341, "structure_is_from": "the Materials Project"}], "energy_above_that_mixture_meV_per_atom": 65}, "notes_on_the_results": {"notes": ["The crystal lies 79 meV per atom above another structure of this formula, one from the Materials Project in space group P4/mmm. That structure has a formation energy of −0.343 eV per atom and 11.5 Å³ per atom, and is listed with 8 atoms in its primitive cell. On its own mesh of k-points, that structure's gap is zero in r²SCAN.", "No lower state came from starting with parallel spins."]}, "run_times": {"relaxation_and_ground_state": ["The learned potential PET-OMat, first guess at the structure, which DFT may not use (8 atoms): 5 s on 4 vCPUs (AMD EPYC).", "r²SCAN single point, 5 runs (8 atoms): from 12 s (441 k-points, light settings) to 34 s (441 k-points, spin-polarised, light settings) on 4 vCPUs (Intel Xeon), summing to 1.9 min.", "r²SCAN relaxation (8 atoms, 576 k-points, 5 steps): 28 s on 4 vCPUs (Intel Xeon).", "r²SCAN single point with band energies (8 atoms, 640 k-points, bands at 209 k-points): 40 s on 4 vCPUs (Intel Xeon).", "r²SCAN single point with density of states (8 atoms, 252 k-points, 2,016-point k-mesh for the density of states): 25 s on 4 vCPUs (Intel Xeon).", "r²SCAN+SOC single point with density of states (8 atoms, 252 k-points, 2,016-point k-mesh for the density of states): 33 s on 16 vCPUs (Intel Xeon).", "Together these used 23 vCPU-minutes."]}}